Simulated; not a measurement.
{"conductor": "Ru (hcp)", "grain_boundary": "asymmetric 22° boundary (10 -9 -1 7)/(5 -11 6 7)", "guest": "O", "series": ["One O atom in each repeat of the asymmetric 22° boundary (10 -9 -1 7)/(5 -11 6 7) of Ru (hcp)"], "method_of_the_energies": "Plane-wave PAW DFT in our DFT code, at 0 K, without vibrations or spin–orbit coupling. The periodic cell has 272 atoms, and two boundaries about 16 Å apart, which an inversion makes alike. r²SCAN relaxed its atoms (to 0.015 eV/Å, on a coarser mesh, and without the program's test for saddles) and its third vector. The energies are single points on a mesh of 18 k-points in the whole zone, in a single layer along the normal, with a Gaussian smearing of 0.15 eV extrapolated to none, and with the search for lower electronic states on. Those in PBEsol and RPBE are on r²SCAN's structures, scaled evenly to each method's own bulk volume. The plane waves fade out smoothly around 540 eV in r²SCAN, 510 eV in PBEsol and 510 eV in RPBE. The segregation energy is the cost of moving the guest to the boundary from the perfect crystal, so a negative one favours the boundary. In the perfect crystal the guest has the lowest of 3 forms that r²SCAN relaxed, in holes that a learned potential proposed or in an atom's place. That cell is fixed, and has 144 sites and 66 k-points. Any of the host's atoms that are gained or lost count at the bulk's energy. The clean boundary has the same cutoffs and k-points.", "method_of_the_resistance": "Landauer transmission at zero bias between two semi-infinite perfect crystals, from plane-wave PAW DFT in our DFT code, in r²SCAN, PBEsol and LAK (the meta-GGA of Lebeda, Aschebrock and Kümmel), all on one structure. The junction's potential comes from a slab of 400 atoms, with about 15 Å or more of each crystal, k-points that span 38 Å or more, a Gaussian smearing of 0.1 eV and no search for lower electronic states. Each crystal's potential comes from a bulk run of its own. The plane waves fade out smoothly around 540 eV in r²SCAN, 510 eV in PBEsol and 570 eV in LAK. The conductance per area, G, is averaged over the electrons' energies at 300 K, with the atoms at rest, and is summed over 50 inequivalent k-points in r²SCAN, on a fixed mesh of 12×8. With G₁ and G₂ the perfect crystals' ballistic conductances, the specific resistance is 1/G − (1/G₁ + 1/G₂)/2, a formula that takes the arriving electrons' directions to be randomised. 1 fΩ m² is 10⁻¹⁵ Ω m². The junction is one boundary of the periodic cell, cut midway to the next on each side, and not relaxed again. The program's second, refined self-consistent run was left out.", "structure_found_by": "The clean boundary is the lowest that r²SCAN relaxed after a search on learned potentials. The learned potential PET-MAD relaxed one O atom in each of 159 of the boundary's holes, which gave 136 unlike sites that lie within 4 Å of its plane and beside a disturbed atom. This series takes that potential's three lowest, and others spread evenly over its ranks. This one was number 1 from the lowest, and r²SCAN relaxed it, with no annealing. The guests repeat with the cell.", "tests": "For three lone O and C atoms at such boundaries in Ru and Cu, finer meshes at the boundary changed the segregation energy by at most 0.025 eV (2.5%). A finer sum over k-points, with 15 Å of each crystal in place of 11, changed the added resistance by at most 3% of itself. Thicker grains weren't tested with a guest. Without one, grains about 1.7 times as thick changed the resistance by 7% in MoSi2, by 4% in Cu and by under 2% in seven other conductors. On 15 ordered grain boundaries in 11 conductors, 25 Å of each crystal in the slab changed the resistance by at most 0.5%. As a second code, SIESTA with TBtrans repeated 21 of our smaller general boundaries and faults in PBEsol, on the same structures and by the same formula. Of those, 9 had guests, and all were drawn at random. Our DFT code's whole resistance differed from SIESTA's by a median 0.9%, and by at most 19%.", "lab_check": "We found no usable measurement of what a known amount of an impurity adds to a boundary's resistance. On elemental metals' clean boundaries this method missed its lab check, as in earlier studies, since real polycrystals resisted up to several times as much. These energies haven't been compared with measurements.", "geometry": {"chosen": "At random, from the boundaries with unlike planes on the two sides that fit a small periodic cell, are turned by over 15° and lie over 10° from a symmetric one. It stands for a general boundary, but isn't a draw from a real film's.", "lower grain": {"plane": "(10 -9 -1 7)", "along_x": "[-1 -4 5 -3]"}, "upper grain": {"plane": "(5 -11 6 7)", "along_x": "[-4 -1 5 -3]"}, "disorientation_deg": 22, "that_smallest_equivalent_rotation's_axis_from_the_boundary's_normal_deg": 68, "largest_strain_of_either_grain_in_the_plane_percent": 0.0, "r²SCAN_lattice_constants_A": [2.704, 2.704, 4.262]}, "guests_per_nm2": 0.84, "segregation_energy_eV": {"r²SCAN": -2.43, "PBEsol": -2.46, "RPBE": -2.25}, "resistance": {"r²SCAN": {"specific_resistance_fOhm_m2": 0.703, "conductance_per_fOhm_m2": 0.7508, "perfect_crystal's_ballistic_conductance_per_fOhm_m2": {"lower grain": 1.57, "upper grain": 1.61}, "percent_of_channels_reflected": {"lower grain": 52.2, "upper grain": 53.3}, "percent_that_must_reflect_for_want_of_a_channel_at_the_same_wavevector_of_this_cell": {"lower grain": 2.0, "upper grain": 4.0}, "change_in_the_resistance_on_every_other_k_point_percent": 0.0}, "PBEsol": {"specific_resistance_fOhm_m2": 0.708, "conductance_per_fOhm_m2": 0.746, "perfect_crystal's_ballistic_conductance_per_fOhm_m2": {"lower grain": 1.56, "upper grain": 1.6}, "percent_of_channels_reflected": {"lower grain": 52.2, "upper grain": 53.4}, "percent_that_must_reflect_for_want_of_a_channel_at_the_same_wavevector_of_this_cell": {"lower grain": 2.0, "upper grain": 5.0}, "change_in_the_resistance_on_every_other_k_point_percent": 0.0}, "LAK": {"specific_resistance_fOhm_m2": 0.705, "conductance_per_fOhm_m2": 0.7503, "perfect_crystal's_ballistic_conductance_per_fOhm_m2": {"lower grain": 1.57, "upper grain": 1.61}, "percent_of_channels_reflected": {"lower grain": 52.3, "upper grain": 53.4}, "percent_that_must_reflect_for_want_of_a_channel_at_the_same_wavevector_of_this_cell": {"lower grain": 2.0, "upper grain": 4.0}, "change_in_the_resistance_on_every_other_k_point_percent": 0.2}}, "its_range_across_methods_as_percent_of_their_mean": 0.7, "resistivity_that_one_such_boundary_across_a_line_every_10_nm_would_add_uOhm_cm": {"r²SCAN": 7.03, "PBEsol": 7.08, "LAK": 7.05}, "the_clean_boundary": {"r²SCAN_energy_J_m2": 2.03, "specific_resistance_fOhm_m2": {"r²SCAN": 0.662, "PBEsol": 0.668, "LAK": 0.664}}, "added_resistance": {"fOhm_m2": {"r²SCAN": 0.04, "PBEsol": 0.04, "LAK": 0.041}, "as_percent_of_the_clean": {"r²SCAN": 6.1, "PBEsol": 6.0, "LAK": 6.1}, "agreement": "Every method has the resistance rise.", "fOhm_m2_on_every_other_k_point": {"r²SCAN": 0.043, "PBEsol": 0.043, "LAK": 0.043}}, "the_boundary": {"about": "In r²SCAN, against the perfect crystal with as many atoms. An atom is disturbed if its dozen or so nearest neighbours lie, as a root mean square, over 0.26 Å from their places on either side. Those counts, the distances and the holes are of the host's atoms alone. A guest's neighbours reach to 1.25 times its shortest bond to another element, allowing for the atoms' sizes.", "guests": [{"height_over_the_boundary's_plane_A": -1.7, "neighbours_A": [["Ru", 1.95], ["Ru", 2.01], ["Ru", 2.02], ["Ru", 2.03]], "Voronoi_volume_A3": 11.4, "Bader_charge_e": -0.98}], "the_guest_in_the_bulk": {"sort": "an added atom", "neighbours_A": [["Ru", 1.88], ["Ru", 1.91], ["Ru", 1.91], ["Ru", 1.91]], "Voronoi_volume_A3": 9.9, "Bader_charge_e": -0.98}, "farthest_that_a_host_atom_moved_A": 0.63, "with_the_guests": {"repeat's_area_A2": 118.5, "excess_volume_A3_per_A2": 0.32, "disturbed_atoms_per_nm2": 35.4, "thickness_of_their_layer_A": 6.5, "change_in_pairs_within_3.24_A_per_nm2": {"Ru–Ru": -17.7}, "shortest_distances_A": {"Ru–Ru": {"here": 2.37, "in_the_bulk": 2.64}}, "roomiest_hole's_distance_to_its_atoms_A": {"here": 2.13, "in_the_bulk": 1.89}}, "clean": {"repeat's_area_A2": 118.5, "excess_volume_A3_per_A2": 0.27, "disturbed_atoms_per_nm2": 32.1, "thickness_of_their_layer_A": 5.0, "change_in_pairs_within_3.24_A_per_nm2": {"Ru–Ru": -13.5}, "shortest_distances_A": {"Ru–Ru": {"here": 2.38, "in_the_bulk": 2.64}}, "roomiest_hole's_distance_to_its_atoms_A": {"here": 2.12, "in_the_bulk": 1.89}}}, "structure": {"repeat_in_the_plane_A": [[8.3278, 0.0, 0.0], [3.4715, 14.2352, 0.0]], "lower_crystal": {"fills_the_heights_below_A": 0.0, "vectors_A": [[-8.3278, 0.0, 0.0], [-3.4715, -14.2352, 0.0], [-2.1951, 1.5626, 0.2277]], "atoms_A": [["Ru", 7.104, 7.653, -0.095], ["Ru", 6.452, 6.411, 2.144]]}, "atoms_between_A": [["Ru", 4.684, 6.591, 0.105], ["Ru", 4.9, 9.223, 0.15], ["Ru", 2.493, 8.153, 0.33], ["Ru", 2.712, 10.795, 0.397], ["Ru", 8.644, 9.699, 0.546], ["Ru", 8.854, 12.336, 0.573], ["Ru", 6.445, 11.272, 0.791], ["Ru", 6.658, 13.9, 0.835], ["Ru", 4.24, 12.84, 1.03], ["Ru", 0.976, 1.22, 1.038], ["Ru", 6.905, 0.144, 1.208], ["Ru", 7.127, 2.794, 1.262], ["Ru", 4.901, 4.348, 1.459], ["Ru", 4.722, 1.715, 1.46], ["Ru", 2.49, 3.29, 1.694], ["Ru", 2.722, 5.926, 1.76], ["Ru", 8.649, 4.867, 1.929], ["Ru", 8.849, 7.503, 1.966], ["Ru", 6.436, 6.408, 2.092], ["Ru", 6.673, 9.026, 2.153], ["Ru", 4.264, 7.979, 2.387], ["Ru", 4.467, 10.625, 2.458], ["Ru", 10.387, 9.539, 2.64], ["Ru", 10.604, 12.172, 2.659], ["Ru", 8.216, 11.058, 2.78], ["Ru", 8.425, 13.707, 2.829], ["Ru", 6.01, 12.669, 3.087], ["Ru", 2.737, 1.059, 3.119], ["Ru", 0.387, -0.001, 3.329], ["Ru", 8.918, 2.653, 3.357], ["Ru", 6.64, 4.213, 3.449], ["Ru", 6.479, 1.596, 3.496], ["Ru", 4.27, 3.082, 3.691], ["Ru", 4.497, 5.713, 3.739], ["Ru", 2.102, 4.673, 4.013], ["Ru", 2.261, 7.332, 4.023], ["Ru", 8.147, 6.263, 4.146], ["Ru", 8.406, 8.883, 4.296], ["Ru", 6.022, 7.744, 4.353], ["Ru", 6.21, 10.375, 4.361], ["Ru", 3.779, 9.389, 4.678], ["Ru", 4.047, 12.006, 4.773], ["O", 7.586, 0.616, 4.892], ["Ru", 7.836, 12.352, 4.975], ["Ru", 9.961, 10.971, 5.012], ["Ru", 4.504, 0.794, 5.078], ["Ru", 2.385, 2.382, 5.413], ["Ru", 5.609, 14.03, 5.424], ["Ru", 8.329, 4.091, 5.47], ["Ru", 6.031, 2.977, 5.635], ["Ru", 10.11, 13.386, 5.765], ["Ru", 3.99, 7.098, 5.914], ["Ru", 3.871, 4.412, 5.968], ["Ru", 6.221, 5.528, 6.138], ["Ru", 9.656, 6.315, 6.242], ["Ru", 10.154, 8.883, 6.443], ["Ru", 8.486, 1.487, 6.47], ["Ru", 5.671, 9.023, 6.515], ["Ru", 5.957, 11.671, 6.595], ["Ru", 7.79, 8.021, 6.896], ["Ru", 3.494, 10.822, 7.048], ["Ru", 7.885, 13.424, 7.143], ["Ru", 1.553, 4.018, 7.298], ["Ru", 5.096, 1.669, 7.466], ["Ru", 4.153, 13.326, 7.487], ["Ru", 8.246, 10.788, 7.584], ["Ru", 7.2, 3.398, 7.875], ["Ru", 2.607, 0.906, 7.917], ["Ru", 3.301, 5.817, 7.938], ["Ru", 3.837, 8.438, 8.163], ["Ru", 7.865, 5.845, 8.233], ["Ru", 10.13, 12.543, 8.249], ["Ru", 3.518, 3.295, 8.589], ["Ru", 5.801, 10.165, 8.68], ["Ru", 9.743, 7.546, 8.695], ["Ru", 7.321, 0.886, 8.737], ["Ru", 5.492, 5.042, 8.939], ["Ru", 6.386, 12.66, 9.016], ["Ru", 10.374, 10.07, 9.108], ["Ru", 1.006, 2.552, 9.277], ["Ru", 6.058, 7.602, 9.327], ["Ru", 4.939, 0.072, 9.516], ["Ru", 4.003, 11.771, 9.64], ["Ru", 1.647, 5.11, 9.726], ["Ru", 8.01, 9.276, 9.818], ["Ru", 5.643, 2.592, 9.924], ["Ru", 1.208, 0.079, 10.045], ["Ru", 3.659, 6.804, 10.212], ["Ru", 8.613, 11.788, 10.258], ["Ru", 7.597, 4.263, 10.382], ["Ru", 4.265, 9.31, 10.597], ["Ru", 3.206, 1.737, 10.619], ["Ru", 8.223, 6.8, 10.743], ["Ru", 10.588, 13.477, 10.788], ["Ru", 3.866, 4.267, 11.009], ["Ru", 6.228, 11.002, 11.08], ["Ru", 7.794, 1.766, 11.238], ["Ru", 10.192, 8.477, 11.251], ["Ru", 5.831, 5.981, 11.458], ["Ru", 6.888, 13.522, 11.486], ["Ru", 10.821, 11.002, 11.656], ["Ru", 1.45, 3.468, 11.737], ["Ru", 6.461, 8.493, 11.866], ["Ru", 5.391, 0.963, 11.991], ["Ru", 4.467, 12.693, 12.171], ["Ru", 2.096, 6.004, 12.175], ["Ru", 8.418, 10.182, 12.362], ["Ru", 6.049, 3.502, 12.393], ["Ru", 1.652, 0.973, 12.605], ["Ru", 4.065, 7.698, 12.672], ["Ru", 9.078, 12.708, 12.806], ["Ru", 8.017, 5.19, 12.876], ["Ru", 4.699, 10.225, 13.07], ["Ru", 3.636, 2.677, 13.099], ["Ru", 8.66, 7.715, 13.272], ["Ru", 7.581, 0.168, 13.317], ["Ru", 4.294, 5.206, 13.513], ["Ru", 6.671, 11.908, 13.561], ["Ru", 8.237, 2.701, 13.743], ["Ru", 2.294, 9.4, 13.766], ["Ru", 3.858, 0.199, 13.985], ["Ru", 6.259, 6.897, 13.989], ["Ru", 2.944, 11.922, 14.186], ["Ru", 1.881, 4.391, 14.241], ["Ru", 6.901, 9.422, 14.404], ["Ru", 5.832, 1.891, 14.473], ["Ru", 2.524, 6.923, 14.655], ["Ru", 4.921, 13.614, 14.688], ["Ru", 6.482, 4.419, 14.887], ["Ru", 8.87, 11.113, 14.899], ["Ru", 2.109, 1.909, 15.106], ["Ru", 4.492, 8.61, 15.142], ["Ru", 9.522, 13.64, 15.329], ["Ru", 8.447, 6.103, 15.37], ["Ru", 5.146, 11.138, 15.564], ["Ru", 4.079, 3.6, 15.608]], "upper_crystal": {"fills_the_heights_above_A": 15.693, "vectors_A": [[-8.3278, 0.0, 0.0], [-3.4715, -14.2352, 0.0], [-4.3766, -2.5046, 0.2277]], "atoms_A": [["Ru", 10.629, 9.402, 13.777], ["Ru", 9.099, 8.631, 15.788]]}}, "run_times": ["relaxations of the guest in the boundary's holes, on the learned potential PET-MAD (272 atoms): 1,185 s on 32 vCPUs (AMD EPYC).", "r²SCAN relaxation of the boundary with its guest, in our DFT code (272 atoms): 27 s on one H200.", "r²SCAN single points of the grains' perfect crystals, in our DFT code, 2 runs (2 atoms): 7 to 12 s each on one H200.", "r²SCAN relaxation of the clean boundary, in our DFT code (270 atoms): 11 s on one H200.", "relaxations of the guest in the perfect crystal's holes, on the learned potential PET-MAD (145 atoms): 95 s on 16 vCPUs (Intel Xeon).", "r²SCAN relaxation of the guest in the perfect crystal, in our DFT code, 3 runs (144 to 145 atoms): 184 to 344 s each on 16 vCPUs (AMD EPYC).", "r²SCAN single point of the perfect supercell, in our DFT code (144 atoms): 56 s on 16 vCPUs (AMD EPYC).", "r²SCAN single point of the guest in the perfect crystal, in our DFT code (145 atoms): 90 s on one H200.", "r²SCAN single point of the perfect supercell, in our DFT code (144 atoms): 72 s on one H200.", "PBEsol relaxation of the bulk, in our DFT code (2 atoms): 8 s on 16 vCPUs (AMD EPYC).", "PBEsol single point of the guest in the perfect crystal, in our DFT code (145 atoms): 56 s on one H200.", "PBEsol single point of the perfect supercell, in our DFT code (144 atoms): 40 s on one H200.", "RPBE relaxation of the bulk, in our DFT code (2 atoms): 9 s on 16 vCPUs (AMD EPYC).", "RPBE single point of the guest in the perfect crystal, in our DFT code (145 atoms): 57 s on one H200.", "RPBE single point of the perfect supercell, in our DFT code (144 atoms): 44 s on one H200.", "r²SCAN single point of the bicrystal with its guests, in our DFT code (272 atoms): 183 s on one H200.", "PBEsol single point of the bicrystal with its guests, in our DFT code (272 atoms): 93 s on one H200.", "PBEsol single points of the grains' perfect crystals, in our DFT code (2 atoms): 11 s on one H200.", "RPBE single point of the bicrystal with its guests, in our DFT code (272 atoms): 91 s on one H200.", "RPBE single points of the grains' perfect crystals, in our DFT code (2 atoms): 26 s on one H200.", "r²SCAN single point of the bicrystal, in our DFT code (270 atoms): 165 s on one H200.", "PBEsol single point of the bicrystal, in our DFT code (270 atoms): 92 s on one H200.", "RPBE single point of the bicrystal, in our DFT code (270 atoms): 92 s on one H200.", "r²SCAN transmission in our DFT code, 2 runs (399 to 400 atoms): 454 to 464 s each on one H200.", "PBEsol transmission in our DFT code, 2 runs (399 to 400 atoms): 388 to 405 s each on one H200.", "LAK transmission in our DFT code, 2 runs (399 to 400 atoms): 502 to 567 s each on one H200.", "r²SCAN relaxation of the boundary with its guests taken out again, in our DFT code (270 atoms): 24 s on one H200."]}